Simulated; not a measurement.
{"formula": "ScAlO3", "space_group": "Pnma", "property": "the elastic constants, and the bulk, shear and Young's moduli", "method": {"name": "small strains, starting from the crystal as relaxed in BEEF-vdW", "program": "VASP 6.6.1", "run_in": "BEEF-vdW", "as_run": ["VASP strained the relaxed crystal, in BEEF-vdW."], "in_general": "The cell is strained slightly along each independent direction, its atoms are relaxed, and the elastic constants are read from the stresses, in the ground state's own method and magnetic order. The moduli are Hill's means for a dense polycrystal at 0 K. They say how a perfect crystal gives at first, and nothing of when it yields or breaks. Our DFT code, VASP or ABINIT gives the forces and stresses, and our own scripts fit the constants to them. Outside our DFT code they also relax the atoms, and they correct VASP's stress for its cutoff."}, "notes": ["VASP strained the relaxed crystal, in BEEF-vdW."], "values": {"bulk_modulus_in_GPa": 202, "shear_modulus_in_GPa": 116, "Young's_modulus_in_GPa": 292}, "structure": {"cell": {"a": 5.257, "b": 7.328, "c": 4.978}, "sites": [["Sc", "4c", 0.0663, 0.25, 0.4781], ["Al", "4a", 0, 0, 0], ["O", "4c", 0.4536, 0.25, 0.6228], ["O", "8d", 0.1955, 0.563, 0.6928]], "relaxed_in": "BEEF-vdW", "starting_structure": "a measured one from the Crystallography Open Database"}, "notes_on_the_results": {"notes": ["Elastic constants in GPa (atoms relaxed under strains of about 1%, x along a and y in the plane of a and b): C₁₁ = 419, C₁₂ = 140, C₁₃ = 121, C₂₂ = 272, C₂₃ = 126, C₃₃ = 376, C₄₄ = 113, C₅₅ = 105, C₆₆ = 146.", "A polycrystal, by Hill's mean: bulk modulus 202 GPa, shear modulus 116 GPa, Young's modulus 292 GPa, Poisson's ratio 0.26."]}, "run_times": {"this_calculation": ["The learned potential PET-OMat, finite-difference Hessian to precondition DFT's relaxation, 7 runs (20 atoms): 10 to 12 s each on 4 vCPUs (Intel Xeon), summing to 78 s.", "VASP, BEEF-vdW relaxation in a fixed cell for the elastic constants, 7 runs (20 atoms, 96 k-points): from 2.3 min (2 steps) to 4.3 min (3 steps) on 32 vCPUs, summing to 24 min.", "Together these used 13 vCPU-hours."]}}